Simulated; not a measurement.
{"series": "Knocking atoms off bare Cu(111), then modified (added Cl: 9 in the cell, or 13.7 per nm²), along the normal", "what_changes": "the kicked atoms", "about": "These values are gathered from the members' own records, and the series may have further members that aren't given here. A pair of members is compared in the methods that have both. The methods disagree on it if two put it in opposite orders, each by more than any stated margin, and it's otherwise too close to tell if one is within that margin. Signs are counted likewise. A percentage is null where the mean size is within the margin. Agreement between methods doesn't show that they're right.", "quantities": [{"quantity": "the least kick that takes it off, in eV", "methods_and_checks": ["Molecular dynamics in r²SCAN in VASP, on few k-points, with each threshold found to within 3%. Where surfaces are compared, each has one site, chosen for its few bonds to the host, and beside a foreign atom if any is. It needn't be the easiest site. A group's atoms all get the same velocity, and the threshold for a recoil of just one of them could be quite different. A sample was searched again in other functionals. Three thresholds in r²SCAN were checked against electron-beam damage. A threshold's largest part is the energy to free an atom, which was checked by 24 elements' cohesive energies, without zero-point or spin–orbit terms. In r²SCAN those are a mean of 0.36 eV (6%) off, and the differences between elements 0.51 eV (25%), of which 94% have the right sign. The three thresholds meet the marks that were set beforehand, but those differences miss theirs, of 20%, so a comparison between elemental solids is rough."], "members": [{"member": "Cl from atom 66, with 2 bonds to Cu", "r²SCAN": 6.76}, {"member": "Cu from atom 59, with 4 bonds to Cl", "note": "A kick of 7.643 eV lifted a chain or cluster that spans the cell. Every cell is kicked alike, so a lone recoil wouldn't do that, and this cell is too small to give its threshold. It probably has to squeeze past another atom."}, {"member": "CuCl from atom 59, with 4 bonds to Cl and Cu", "note": "It probably has to squeeze past another atom. Its own record lists doubts.", "r²SCAN": 7.96}]}, {"quantity": "the frozen removal energy, in eV", "methods_and_checks": ["In VASP, on few k-points. The energy to take the kicked atoms far away with every atom frozen, theirs and the slab's, as single points on the r²SCAN structure. The slab and the free atoms are each neutral, and each the lowest that a few starting spins led to. The other methods start from r²SCAN's electronic states, and only rVV10 has long-range dispersion. Nothing relaxes, so it's more than a desorption energy. It can't be measured."], "members": [{"member": "Cl from atom 66, with 2 bonds to Cu", "r²SCAN": 4.75, "r²SCAN+rVV10": 4.88, "PBEsol": 5.01, "RPBE": 4.17}, {"member": "Cu from atom 59, with 4 bonds to Cl", "r²SCAN": 5.25, "r²SCAN+rVV10": 5.43, "PBEsol": 5.26, "RPBE": 3.97}, {"member": "CuCl from atom 59, with 4 bonds to Cl and Cu", "note": "Its own record lists doubts.", "r²SCAN": 3.97, "r²SCAN+rVV10": 4.28, "PBEsol": 4.01, "RPBE": 2.6}], "agreement": {"margin": 0.1, "all methods": {"on_each_member's_sign": {"agree": 3, "disagree": 0}, "on_each_pair's_order": {"agree": 2, "disagree": 1}}, "r²SCAN+rVV10 against r²SCAN": {"on_each_member's_sign": {"agree": 3, "disagree": 0}, "on_each_pair's_order": {"agree": 3, "disagree": 0}, "mean_difference": 0.207, "mean_absolute_difference_as_percent_of_the_mean_size": 4.4, "mean_absolute_difference_in_changes_between_members_as_percent_of_their_mean_size": 14.1}, "PBEsol against r²SCAN": {"on_each_member's_sign": {"agree": 3, "disagree": 0}, "on_each_pair's_order": {"agree": 3, "disagree": 0}, "mean_difference": 0.103, "mean_absolute_difference_as_percent_of_the_mean_size": 2.2, "mean_absolute_difference_in_changes_between_members_as_percent_of_their_mean_size": 19.5}, "RPBE against r²SCAN": {"on_each_member's_sign": {"agree": 3, "disagree": 0}, "on_each_pair's_order": {"agree": 2, "disagree": 1}, "mean_difference": -1.08, "mean_absolute_difference_as_percent_of_the_mean_size": 23.1, "mean_absolute_difference_in_changes_between_members_as_percent_of_their_mean_size": 61.7}}}]}